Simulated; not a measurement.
{"formula": "Mg2Ni3Ir", "space_group": "R-3m", "property": "relaxed structure and formation energy", "method": {"name": "r²SCAN", "program": "dft", "known_error": "On magnetic metals in our tests, it missed measured formation enthalpies by 0.08 eV per atom and volumes by 2% on average. Its competing phases and elements may have used any of our builds. Put on one zero, their energies agreed within 0.13 meV per atom in nine of ten, but about one magnetic run in fifty ended in another state."}, "notes": ["A learned potential took the relaxation's first steps, and DFT finished it. No distortion of lower symmetry was looked for, except any that an order of spins or orbitals brings, so the crystal may be unstable against one.", "The values with spin–orbit coupling rest on a further run, with no atom moved and the spins started along c. All the others leave it out.", "The hull is built from a list of measured and predicted phases of these elements, in the same method. Most of those were relaxed by a learned potential and then loosely by DFT, which in a few left the potential's cell as it was.", "In our tests the cohesive energies of 22 transition metals missed by 0.4 eV per atom on average, and a compound carries its elements' errors in proportion.", "The states at the Fermi level are averaged over about 0.1 eV.", "The formation energy is relative to hcp Mg, ferromagnetic fcc Ni and fcc Ir."], "caution": "Some of these results are doubtful; see the notes after them.", "values": {"formation_energy_eV_per_atom": -0.23, "energy_above_hull_meV_per_atom": 32, "cohesive_energy_eV_per_atom": 4.31, "band_gap_eV": 0.0, "states_at_fermi_level_per_eV_per_atom": 0.75, "unenhanced_sommerfeld_coefficient_mJ_per_K2_per_mol_of_atoms": 1.78, "density_g_per_cm3": 8.48, "volume_Å3_per_atom": 13.6, "magnetic_order": "ferromagnetic", "kind_of_order_is_decided_in_this_method": false, "net_moment_μB_per_formula_unit": 0.46, "formation_energy_with_spin_orbit_eV_per_atom": -0.231, "band_gap_with_spin_orbit_eV": 0.0, "states_at_fermi_level_with_spin_orbit_per_eV_per_atom": 0.75, "dimensions_of_bonding": 3, "is_polar": false, "nearest_neighbours_Å": {"Ni–Ni": 2.39, "Ni–Ir": 2.48, "Mg–Ir": 2.81}, "neighbours": {"Mg": "3 Ir at 2.81 Å, 9 Ni (6 at 2.84 and 3 at 2.93 Å) and 4 Mg (3 at 2.95 and 1 at 3.07 Å)", "Ni": "4 Ni at 2.39 Å, 2 Ir at 2.48 Å and 6 Mg (4 at 2.84 and 2 at 2.93 Å) [icosahedron]", "Ir": "6 Ni at 2.48 Å and 6 Mg at 2.81 Å [icosahedron]"}, "lowest_mixture_of_other_formulas": [{"formula": "MgNi2", "space_group": "P6_3/mmc", "share_of_atoms": 0.5, "formation_energy_eV_per_atom": -0.167, "structure_is_from": "the Materials Project"}, {"formula": "MgNiIr", "space_group": "Imma", "share_of_atoms": 0.5, "formation_energy_eV_per_atom": -0.274, "structure_is_from": "Alexandria"}], "energy_above_that_mixture_meV_per_atom": -10}, "structure": {"cell": {"a": 4.786, "c": 12.346}, "sites": [["Mg", "6c", 0, 0, 0.3758], ["Ni", "9d", 0.5, 0, 0.5], ["Ir", "3a", 0, 0, 0]], "relaxed_in": "r²SCAN", "before_relaxation": {"source": "a calculated one from the Alexandria database", "space_group": "R-3m", "cell": {"a": 4.84, "c": 12.448}, "sites": [["Mg", "6c", 0, 0, 0.3758], ["Ni", "9d", 0.5, 0, 0.5], ["Ir", "3a", 0, 0, 0]]}}, "notes_on_the_results": {"notes": ["The crystal lies 32 meV per atom above another structure of this formula, one built by analogy with a form of Mg₂IrAl₃, in space group P6_3/mmc. That structure has a formation energy of −0.262 eV per atom and 13.6 Å³ per atom, and is listed with 12 atoms in its primitive cell. On its own mesh of k-points, that structure's gap is zero in r²SCAN.", "The relaxed crystal is itself among the listed phases, one from Alexandria.", "The magnetic order is undecided, since the lowest states are too close to rank with confidence. DFT often gives a metal weak moments that the real one lacks, so this one's may not be real."]}, "run_times": {"relaxation_and_ground_state": ["The learned potential PET-OMat, first guess at the structure, which DFT may not use (6 atoms): 16 s on 4 vCPUs (AMD EPYC).", "r²SCAN single point, 10 runs: from 3 s (6 atoms, 432 k-points, light settings) to 32 s (12 atoms, 256 k-points, spin-polarised, light settings) on 4 vCPUs, summing to 2.3 min.", "r²SCAN single point, 3 runs (12 atoms, 256 k-points, spin-polarised, light settings): 19 to 57 s each on 16 vCPUs (AMD EPYC), summing to 2.0 min.", "r²SCAN relaxation, 2 runs (6 atoms, 448 k-points, spin-polarised, 5 steps): 14 to 16 s each on 4 vCPUs (Intel Xeon 6975P-C).", "r²SCAN single point with band energies (6 atoms, 11×11×11 k-mesh, bands at 288 k-points, spin-polarised): 38 s on 4 vCPUs (Intel Xeon 6975P-C).", "r²SCAN single point with density of states (6 atoms, 6×6×6 k-mesh, 12×12×12 k-mesh for the density of states, spin-polarised): 12 s on 4 vCPUs (Intel Xeon 6975P-C).", "r²SCAN+SOC single point with density of states (6 atoms, 6×6×6 k-mesh, 12×12×12 k-mesh for the density of states): 2.2 min on 4 vCPUs (AMD EPYC 9R45).", "Together these used 56 vCPU-minutes."]}}